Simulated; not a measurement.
{"formula": "Sr2PdIn2Sn4", "space_group": "I4/mmm", "property": "Bader charges", "method": {"name": "r²SCAN, with Bader's analysis of the density", "program": "our DFT code", "known_error": "In our tests on over 100 crystals, our DFT code's and VASP's mean charges of an element differed by 0.01 e in the median, and by about 0.3 e at most, in perchlorates, where our DFT code's match a calculation with all the electrons."}, "notes": ["A Bader charge is not an oxidation state: in a salt it's usually smaller, and in an alloy it also counts how the atoms share the space.", "Our own script averages the atoms' charges, and gives any maximum of the density on a bond between two like atoms of a non-metal or metalloid to those atoms.", "Electrons between the atoms, as in an electride, count as an atom's unless the density has a maximum there.", "The values leave out spin–orbit coupling."], "values": {"mean_charges_e": {"Sr": 1.33, "Pd": -0.71, "In": -0.06, "Sn": -0.45}, "mean_basin_volumes_Å3": {"Sr": 20.4, "Pd": 22.1, "In": 27.4, "Sn": 31.9}}, "structure": {"cell": {"a": 7.106, "c": 9.722}, "sites": [["Sr", "4d", 0, 0.5, 0.25], ["Pd", "2a", 0, 0, 0], ["In", "4e", 0, 0, 0.28], ["Sn", "8h", 0.2726, 0.2726, 0]], "relaxed_in": "r²SCAN", "starting_structure": "a calculated one from the Alexandria database"}, "ground_state": {"method": "r²SCAN", "program": "our DFT code", "energy_above_hull_meV_per_atom": 108, "magnetic_order": "none"}, "run_times": {"this_property": ["Our DFT code, r²SCAN single point with Bader charges (9 atoms, 7×7×7 k-mesh): 26 s on 4 vCPUs (AMD EPYC)."]}}